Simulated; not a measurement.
{"formula": "Y(SeO3)F", "space_group": "P2_1/m", "property": "Seebeck coefficient against doping and temperature", "of": {"carriers": "holes"}, "method": {"name": "Boltzmann equation at a constant relaxation time, on HSE06's bands with spin–orbit coupling, as our own script fitted them to its levels and r²SCAN's", "program": "The DFT code and BoltzTraP2 26.3.1"}, "notes": ["BoltzTraP2 interpolated the bands from 233 k-points that symmetry leaves distinct, and misses further points near the edges by about 1 meV.", "Each mass is that of one parabolic band with as many holes and the same conductivity or Seebeck coefficient.", "The values without an axis are for grains of all orientations side by side. In so low a symmetry the axes are the conductivity's principal ones, which are found anew at each doping and temperature.", "While one sign of carrier conducts, the coefficient depends on how the relaxation time changes with energy, and not on its length. The second set of values has scattering in proportion to the density of states, which in doped crystals missed measurements by more, nearly always falling short, and sometimes had the wrong sign.", "Doping only moves the Fermi level in the static crystal's bands, which is crude at 10²¹ per cm³. Phonon drag and polarons are left out, and whether the crystal can be so doped or so heated isn't calculated.", "The remaining notes are on the crystal's structure and ground state.", "A real form can lie above another if it is made at high pressure or temperature. DFT can also misrank two forms, as r²SCAN puts rutile above anatase, and hcp Co above bcc.", "The gap in r²SCAN is typically 20 to 30% too narrow, by our tests."], "caution": "Some of these results are doubtful; see the notes after them.", "structure": {"cell": {"a": 4.387, "b": 7.013, "c": 6.562, "beta": 95.62}, "sites": [["Y", "2e", 0.0397, 0.25, 0.1326], ["Se", "2e", 0.8175, 0.25, 0.6486], ["O", "2e", 0.0777, 0.25, 0.4796], ["O", "4f", 0.0564, 0.574, 0.1806], ["F", "2e", 0.5392, 0.25, 0.1412]], "relaxed_in": "r²SCAN", "starting_structure": "a calculated one from the Materials Project"}, "values": {"net_doping_per_cm3": [1e+18, 1e+19, 1e+20, 1e+21], "seebeck_coefficient_microvolt_per_K": {"300 K": [672, 474, 278, 106], "600 K": [750, 552, 354, 163], "900 K": [787, 589, 390, 194]}, "seebeck_coefficient_with_scattering_by_density_of_states_microvolt_per_K": {"300 K": [632, 434, 239, 78], "600 K": [720, 522, 326, 146], "900 K": [773, 575, 377, 190]}, "seebeck_coefficient_by_axis_microvolt_per_K": {"best conducting": {"300 K": [675, 477, 281, 110], "600 K": [756, 558, 360, 169], "900 K": [793, 595, 397, 200]}, "second": {"300 K": [655, 456, 259, 71], "600 K": [711, 513, 314, 118], "900 K": [742, 543, 345, 146]}, "third": {"300 K": [682, 483, 286, 108], "600 K": [744, 546, 348, 148], "900 K": [766, 568, 369, 166]}}, "conductivity_over_relaxation_time_1e18_per_ohm_m_s": {"300 K": [0.013, 0.13, 1.3, 12], "600 K": [0.012, 0.12, 1.2, 12], "900 K": [0.011, 0.11, 1.1, 11]}, "conductivity_over_relaxation_time_by_axis_1e18_per_ohm_m_s": {"best conducting": {"300 K": [0.03, 0.3, 3.0, 30], "600 K": [0.03, 0.3, 3.0, 30], "900 K": [0.029, 0.29, 2.9, 29]}, "second": {"300 K": [0.0056, 0.056, 0.55, 4.4], "600 K": [0.0042, 0.042, 0.41, 3.4], "900 K": [0.0033, 0.033, 0.32, 2.7]}, "third": {"300 K": [0.002, 0.02, 0.2, 2.1], "600 K": [0.002, 0.02, 0.2, 1.9], "900 K": [0.0017, 0.017, 0.17, 1.6]}}, "fermi_level_below_the_valence_band_top_eV": {"300 K": [-0.14, -0.08, -0.02, 0.08], "600 K": [-0.33, -0.21, -0.09, 0.06], "900 K": [-0.54, -0.36, -0.18, 0.02]}, "conductivity_mass_in_electron_masses": {"300 K": [2.2, 2.2, 2.2, 2.3], "600 K": [2.3, 2.3, 2.4, 2.4], "900 K": [2.5, 2.5, 2.5, 2.6]}, "seebeck_mass_in_electron_masses": {"300 K": [4.0, 4.0, 4.0, 3.8], "600 K": [3.7, 3.7, 3.6, 3.5], "900 K": [3.2, 3.2, 3.2, 3.0]}, "highest_power_factor_over_relaxation_time_1e10_W_per_m_K2_s": {"300 K": 14, "600 K": 31, "900 K": 41}, "doping_at_that_power_factor_per_cm3": {"300 K": 6e+20, "600 K": 1e+21, "900 K": 1e+21}, "seebeck_coefficient_at_that_power_factor_microvolt_per_K": {"300 K": 143, "600 K": 163, "900 K": 194}, "gap_of_these_bands_eV": 5.49}, "ground_state": {"method": "r²SCAN", "program": "dft", "energy_above_hull_meV_per_atom": 11, "magnetic_order": "none"}, "notes_on_the_results": {"notes": ["The bands are r²SCAN's, corrected by a fit to HSE06's own levels at 43 k-points. Near the edges the fit misses a point that is left out of it by about 1 meV, on average.", "The bands have a gap of 5.49 eV, against a gap of 4.45 eV in r²SCAN with spin–orbit coupling.", "Within 0.3 eV of their top, the valence bands have maxima at the zone-boundary point k = (0.5, 0, 0) (one valley) and at the zone-boundary point k = (0.5, 0.5, 0) (one valley, 0.05 eV lower). Here k is in the reciprocal axes of the conventional cell. Valleys with a barrier of under 15 meV between them count as one.", "The highest power factor is sought among the dopings of 10¹⁷ to 10²¹ per cm³ that give the coefficient the carriers' own sign, and leave the Fermi level within 0.5 eV of the gap. At 600 and 900 K it is still rising at one of those limits.", "The remaining notes are on the crystal's structure and ground state.", "Another structure of this formula, one from the Materials Project in space group P2_1/c, lies 7 meV per atom below the crystal."], "on_the_method": {"known_error": "In our only tests with gaps over 1 eV in r²SCAN, on three oxides and TiCoSb, whose gaps reach 2.2 eV, it fell short of all 14 measured coefficients, typically by a third."}}, "run_times": {"this_property": ["r²SCAN+SOC single point with band energies, 5 runs (12 atoms, 48 k-points): from 10 s (bands at 9 k-points) to 25 s (bands at 97 k-points) on 16 vCPUs (AMD EPYC), summing to 88 s.", "Gaussian-process model of a hybrid's correction to the bands, 3 runs: 2 s each on 4 vCPUs (AMD EPYC), summing to 6 s.", "HSE06+SOC single point with band energies, 2 runs (12 atoms, 20 k-points, light settings): 1.7 min (bands at 15 k-points) and 2.5 min (bands at 19 k-points) on 16 vCPUs (AMD EPYC).", "BoltzTraP2, band interpolation and Boltzmann transport (12 atoms, 8 bands, 233 irreducible k-points): 6 s on 4 vCPUs (AMD EPYC).", "BoltzTraP2, band interpolation and search for valleys (12 atoms, 8 bands, 233 irreducible k-points): 3 s on 4 vCPUs (AMD EPYC).", "Together these used 92 vCPU-minutes."]}}